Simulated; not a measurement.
{"formula": "Cu3TaTe2Se2", "space_group": "Cmm2", "property": "dielectric response", "method": {"name": "r²SCAN perturbation theory for the field, and r²SCAN+rVV10 finite displacements for the vibrations, at 0 K", "program": "dft", "known_error": "In our tests against measurements, in r²SCAN, electronic permittivities over 5, in transition metals' compounds, were typically 16% too high (12 crystals), and static ones under 20 in those compounds were 13% off (10, mostly measured at room temperature)."}, "notes": ["In our tests on crystals that have gaps under 1.5 eV and no Pb or Bi, the electronic permittivity was up to 40% off.", "Our six compounds of Cu had electronic permittivities 15 to 38% too high.", "The indices and the reflectance, at normal incidence, hold well below the gap and above the vibrations, and the polarisability is by Clausius and Mossotti's relation. A single permittivity is a mean over directions, and the single index and the reflectance follow from the mean electronic permittivity. The principal indices are listed lowest first, and the birefringence is their spread.", "Tensors have x along a and y in the plane of a and b, and a Born tensor is that of the atom at its site's listed position, with a row for each direction of the field. An element's sites are numbered in the structure's order.", "The listed frequencies are harmonic, at Γ and transverse, with each degenerate set given once. Stability away from Γ wasn't calculated.", "The static permittivity is for a cell that keeps its shape, so it leaves out any part from a piezoelectric strain.", "The values leave out spin–orbit coupling.", "The remaining notes are on the crystal's structure and ground state.", "r²SCAN+rVV10 puts Cu's and Ag's filled d levels too high, so such a compound's gap is typically 0.6 to 1.1 eV too narrow, and can close."], "values": {"static_permittivity": 8.11, "electronic_permittivity": 7.83, "ionic_permittivity": 0.28, "refractive_index": 2.8, "principal_refractive_indices": [2.759, 2.766, 2.869], "birefringence": 0.11, "reflectance_below_the_gap": 0.224, "electronic_polarisability_Å3_per_formula_unit": 31.7, "static_permittivity_tensor": [[8.46, 0, 0], [0, 7.96, 0], [0, 0, 7.92]], "electronic_permittivity_tensor": [[8.23, 0, 0], [0, 7.61, 0], [0, 0, 7.65]], "born_charges_e": [{"site": "Cu1", "mean": 0.26, "tensor": [[0.28, 0, 0], [0, 0.3, 0], [0, 0, 0.19]]}, {"site": "Cu2", "mean": 0.27, "tensor": [[0.26, -0.07, 0], [-0.01, 0.25, 0], [0, 0, 0.31]]}, {"site": "Ta", "mean": 1.48, "tensor": [[1.39, 0, 0], [0, 1.51, 0], [0, 0, 1.53]]}, {"site": "Te", "mean": -0.38, "tensor": [[-0.88, 0, -0.71], [0, 0.09, 0], [-0.68, 0, -0.37]]}, {"site": "Se", "mean": -0.76, "tensor": [[-0.22, 0, 0], [0, -1.26, 0.7], [0, 0.72, -0.81]]}], "infrared_active_frequencies_cm-1": [66, 71, 106, 110, 110, 138, 138, 139, 168, 174, 179, 185, 188, 204, 232, 266, 275], "permittivity_that_each_adds": [0.01, 0.01, 0.02, 0.01, 0.01, 0.01, 0.01, 0.0, 0.0, 0.0, 0.01, 0.01, 0.0, 0.0, 0.05, 0.06, 0.07], "other_optical_frequencies_cm-1": [69, 150, 153, 175], "highest_polar_longitudinal_frequency_cm-1": 279}, "structure": {"cell": {"a": 8.081, "b": 8.254, "c": 5.738}, "sites": [["Cu", "2a", 0, 0, 0], ["Cu", "4c", 0.25, 0.25, 0.4886], ["Ta", "2a", 0, 0, 0.495], ["Te", "4d", 0.2685, 0, 0.7599], ["Se", "4e", 0, 0.2414, 0.2489]], "relaxed_in": "r²SCAN+rVV10", "starting_structure": "a calculated one from the Materials Project"}, "ground_state": {"method": "r²SCAN+rVV10", "program": "dft", "energy_above_hull_meV_per_atom": 2, "magnetic_order": "none"}, "notes_on_the_results": {"notes": ["Of the 0.28 that the ions add to the mean permittivity, 0.07 comes from the vibration at 275 cm⁻¹ (kinetic energy 60% Se and 33% Ta), 0.06 from that at 266 cm⁻¹ (62% Se and 28% Ta) and 0.05 from that at 232 cm⁻¹ (44% Te, 40% Ta and 14% Cu). The polar vibrations' mean frequency, weighted by what each adds and taken over inverse squares, is 177 cm⁻¹. That leaves out those under 106 cm⁻¹, which together add only 0.01.", "The lowest optical vibration's kinetic energy is 51% Te and 39% Cu, and the highest one's 60% Se and 33% Ta."]}, "run_times": {"this_property": ["r²SCAN+rVV10 finite-difference Γ-point phonons with their ground state (8 atoms, 96 k-points): 97 s on 16 vCPUs (Intel Xeon).", "r²SCAN DFPT permittivity and Born charges with their ground state (8 atoms, 96 k-points, further k-points of its own for the field's response): 26 s on 16 vCPUs (AMD EPYC).", "Together these used 33 vCPU-minutes."]}}